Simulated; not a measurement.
{"formula": "Zr4C3", "space_group": "C2/m", "property": "Bader charges", "method": {"name": "r²SCAN, with Bader's analysis of the density", "program": "our DFT code", "known_error": "In our tests on over 100 crystals, our DFT code's and VASP's mean charges of an element differed by 0.01 e in the median, and by about 0.3 e at most, in perchlorates, where our DFT code's match a calculation with all the electrons."}, "notes": ["Sites are numbered by element in the order of the structure's list, and are given only where an element's atoms differ by 0.05 e or more.", "A Bader charge is not an oxidation state: in a salt it's usually smaller, and in an alloy it also counts how the atoms share the space.", "Our own script averages the atoms' charges, and gives any maximum of the density on a bond between two like atoms of a non-metal or metalloid to those atoms.", "Electrons between the atoms, as in an electride, count as an atom's unless the density has a maximum there."], "values": {"mean_charges_e": {"Zr": 1.61, "C": -2.15}, "charges_of_unlike_sites_e": {"Zr1": 1.9, "Zr2": 1.52, "Zr3": 1.72, "Zr4": 1.24, "Zr5": 1.75, "Zr6": 1.52}, "mean_basin_volumes_Å3": {"Zr": 15.0, "C": 15.1}}, "structure": {"cell": {"a": 9.453, "b": 13.346, "c": 8.155, "beta": 125.13}, "sites": [["Zr", "4g", 0, 0.1249, 0], ["Zr", "4g", 0, 0.3656, 0], ["Zr", "4i", 0.1154, 0, 0.7497], ["Zr", "4i", 0.3562, 0, 0.232], ["Zr", "8j", 0.1306, 0.2455, 0.76], ["Zr", "8j", 0.2356, 0.1297, 0.491], ["C", "4h", 0, 0.127, 0.5], ["C", "4i", 0.1299, 0, 0.2557], ["C", "8j", 0.1236, 0.2514, 0.2517], ["C", "8j", 0.2469, 0.3766, 0.9991]], "relaxed_in": "r²SCAN", "starting_structure": "a calculated one from the Open Quantum Materials Database"}, "ground_state": {"method": "r²SCAN", "program": "our DFT code", "energy_above_hull_meV_per_atom": 0, "magnetic_order": "none"}, "run_times": {"this_property": ["Our DFT code, r²SCAN single point with Bader charges (28 atoms, 6×6×6 k-mesh): 38 s on 16 vCPUs (AMD EPYC)."]}}